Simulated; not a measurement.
{"title": "Si₂H₆(g) + H* → SiH₃* + SiH₄(g), at a surface Ge atom on H-covered Ge(111)", "sort": "exchange with a surface group", "process": "epitaxy on Ge from the vapour, or its doping, pretreatment or contamination", "equation": "Si₂H₆(g) + H* → SiH₃* + SiH₄(g)", "surface": "H-covered Ge(111): unreconstructed. Each dangling bond bears H. The site is a surface Ge atom. In the equation, * marks a group on the surface.", "molecules": ["disilane"], "series": [{"series": "exchange with a surface group, as the crystal changes (reaction: Si₂H₆(g) + H* → SiH₃* + SiH₄(g); face: (111); cover of the other sites: H)", "what_changes": "the crystal", "here": "Ge, at a surface Ge atom"}, {"series": "exchange with a surface group, as the face changes (reaction: Si₂H₆(g) + H* → SiH₃* + SiH₄(g); crystal: Ge; cover of the other sites: H; at a surface Ge atom)", "what_changes": "the face", "here": "(111)"}, {"series": "exchange with a surface group, as the reaction changes (crystal: Ge; face: (111); cover of the other sites: H; at a surface Ge atom)", "what_changes": "the reaction", "here": "Si₂H₆(g) + H* → SiH₃* + SiH₄(g)"}], "method": {"slab": "The slab has 8 atomic layers, and was built at the bulk's r²SCAN+rVV10 lattice constants. Its lowest two layers are held, as is the underside's ending of H. The top's reconstruction and cover were chosen, and weren't tested against others. For this record DFT relaxed all but the 27 held atoms of the slab's 90 (Ge₇₂H₁₈), in a periodic cell of 12.00 by 12.00 Å at 120° (1.25 nm²) that is 30 Å high.", "dft": "Plane-wave PAW DFT in our DFT code, with a cutoff of 510 eV (around which the plane waves fade out), a 2×2 mesh of k-points shifted from Γ by 0.5 and 0.5 of a step, Gaussian smearing of 0.02 eV and a dipole correction. Each gas is one molecule in a box, at the same cutoff. Structures were converged on r²SCAN+rVV10's own forces, to 0.03 eV/Å unless a doubt says otherwise, by our optimiser, in which a learned potential only chooses the next point. Each energy is then a single point with a search for lower electronic states, magnetic ones included. The values in HSE06-D3(BJ), rev-vdW-DF2, RPBE and ωB97M-V are such single points on r²SCAN+rVV10's structures, and not those methods' own minima or saddles. RPBE has no dispersion term, so can put a state that dispersion binds, as it does a large adsorbed molecule, far too high. The values on a finer k-mesh are single points on the same structures. VASP 6.6.1 repeated r²SCAN+rVV10's single points, with its own PAW datasets and a cutoff of 600 eV.", "search": "Paths were searched with the potential PET-MAD (PET-MAD-S 1.6, learned from r²SCAN without spin), with D3(BJ) added. From 2 choices of reacting atoms it relaxed 103 poses with the bonds half made, tried to climb from 20 of them to saddles, and drove the bonds from 10 other starts, and found 5 paths, repeats included. The choices were of these sorts: the two bonds swap partners; the molecule's Si atom gives one of its own H atoms to the leaving group, and takes the surface's. 3 of the lowest paths were then tried in DFT. The record gives one that runs downhill from the gas if there is one, and otherwise the lowest, preferring those without side reactions. Each saddle has a negative curvature in DFT, and was followed down on both sides. A lower path, or another reaction altogether, may exist. Any barrier between the gas and the path's start wasn't searched for in DFT.", "clusters": "A value “on a cluster” is the slab's in ωB97M-V, plus the named method's less ωB97M-V's on H16Ge4Si2, which is cut from each structure around the reacting atoms, with H on its 9 cut bonds. A gas is its own cluster. Those runs are our DFT code's, all-electron and scalar-relativistic, with the functionals in x2c-TZVPPall with added diffuse functions, and with no counterpoise correction. CCSD(T) is on restricted Hartree–Fock orbitals, with a frozen core and frozen natural orbitals, in x2c-TZVPPall, and MP2 adds the step to x2c-QZVPPall with diffuse functions, without extrapolating. Whatever the cluster leaves out, such as most of a molecule's binding by dispersion, stays the hybrid's. As a test of the cut, the change from r²SCAN+rVV10 to ωB97M-V in the barrier differs by 0.02 eV between cluster and slab, or 1% of that value.", "zero_point_terms": "They are harmonic, from the vibrations of 13 atoms at and around the reacting bonds, with all the others held. Each is for r²SCAN+rVV10's own states, and needn't suit a method whose value is between others.", "warnings": "The optimiser's points go through the program's interface for dynamics, which can warn of a trajectory's energy whenever the search jumps to an unrelated structure. A real change of electronic state at a given structure shows against its single point, and is then listed as a doubt."}, "known_errors": ["This sort of step hasn't been checked against measurements. Where 17 of our saddles' energies from the gas were set against experiments, mostly for small molecules on silicon and metals, r²SCAN+rVV10 was off by 0.38 eV on average (70% of their mean size), and too low in 16. On the same structures the error was 0.30 eV (55%) in rev-vdW-DF2, 0.28 eV (51%) in RPBE.", "In 94 random steps of this kind, a second search with two to four times the tries found a path more than 0.1 eV lower, or one with no barrier, in 6, where barriers averaged 1.0 eV. Six slower ones hadn't ended, and neither search can find a mechanism that wasn't among its routes.", "On our structures, mostly of non-metals, VASP's single points repeated 133 of r²SCAN+rVV10's barriers to 0.008 eV on average (1% of their mean size), and 159 reaction energies to 0.012 eV (1%). A finer k-mesh moved such values by under 0.01 eV on average (under 1%), and by 0.17 eV at most.", "Energies are electronic ones, extrapolated to no smearing, with no zero-point, thermal or entropy terms and no spin–orbit coupling. They hold for this slab and coverage, and the slab's size wasn't varied for this case."], "doubts": ["Some of these results are doubtful; see the notes after them."], "reacting_bonds": {"site_and_mechanism": "the molecule's Si atom gives one of its own H atoms to the leaving group, and takes the surface's", "bonds_to_form": ["Si91–Ge5", "Si91–H89", "H96–Si92"], "bonds_to_break": ["Si91–Si92", "Si91–H96", "Ge5–H89"]}, "outcome": "One saddle was found on the path.", "values": [{"quantity": "barrier", "definition": "The energy of the saddle less that of the adsorbed complex. The path itself starts 1.60 eV above the latter, and no barrier between those two was calculated.", "eV": {"r²SCAN+rVV10": 1.73, "CCSD(T) on a cluster": 1.8, "HSE06-D3(BJ)": 1.69, "rev-vdW-DF2": 1.61, "RPBE": 1.78, "ωB97M-V": 1.68, "r²SCAN+rVV10 on a finer k-mesh": 1.73, "r²SCAN+rVV10 in VASP": 1.74}, "agreement": "The slab's 4 methods with dispersion span 0.12 eV, or 7% of r²SCAN+rVV10's value.", "zero_point_term_to_add_eV": {"r²SCAN+rVV10": -0.03}}, {"quantity": "saddle's energy from the gas", "definition": "The energy of the saddle less that of the reactants apart. It's negative where the saddle lies below the gas's level.", "eV": {"r²SCAN+rVV10": 1.54, "CCSD(T) on a cluster": 1.52, "HSE06-D3(BJ)": 1.35, "rev-vdW-DF2": 1.41, "RPBE": 1.98, "ωB97M-V": 1.41, "r²SCAN+rVV10 on a finer k-mesh": 1.54, "r²SCAN+rVV10 in VASP": 1.53}, "agreement": "The slab's 4 methods with dispersion agree on the sign, and span 0.19 eV, or 12% of r²SCAN+rVV10's value. RPBE, without dispersion, has the same sign as r²SCAN+rVV10.", "zero_point_term_to_add_eV": {"r²SCAN+rVV10": -0.01}}, {"quantity": "reverse barrier", "definition": "The energy of the saddle less that of the path's end.", "eV": {"r²SCAN+rVV10": 2.1, "CCSD(T) on a cluster": 2.22, "HSE06-D3(BJ)": 2.11, "rev-vdW-DF2": 2.0, "RPBE": 2.07, "ωB97M-V": 2.09, "r²SCAN+rVV10 on a finer k-mesh": 2.1, "r²SCAN+rVV10 in VASP": 2.12}, "agreement": "The slab's 4 methods with dispersion span 0.11 eV, or 5% of r²SCAN+rVV10's value.", "zero_point_term_to_add_eV": {"r²SCAN+rVV10": -0.03}}, {"quantity": "largest rise", "definition": "Each method's own largest rise from one state to a later one, between the reactants and the products, among the states that it calculated. In r²SCAN+rVV10 it's from the adsorbed complex to the saddle.", "eV": {"r²SCAN+rVV10": 1.73, "CCSD(T) on a cluster": 1.8, "HSE06-D3(BJ)": 1.69, "rev-vdW-DF2": 1.61, "RPBE": 1.98, "ωB97M-V": 1.68, "r²SCAN+rVV10 on a finer k-mesh": 1.73, "r²SCAN+rVV10 in VASP": 1.74}, "agreement": "The slab's 4 methods with dispersion span 0.12 eV, or 7% of r²SCAN+rVV10's value.", "zero_point_term_to_add_eV": {"r²SCAN+rVV10": -0.03}}, {"quantity": "adsorption energy", "definition": "The energy of the adsorbed complex less that of the reactants apart. It's negative where the gas binds, before it reacts. Only places near the reacting sites were searched.", "eV": {"r²SCAN+rVV10": -0.19, "CCSD(T) on a cluster": -0.28, "HSE06-D3(BJ)": -0.34, "rev-vdW-DF2": -0.2, "RPBE": 0.19, "ωB97M-V": -0.27, "r²SCAN+rVV10 on a finer k-mesh": -0.19, "r²SCAN+rVV10 in VASP": -0.21}, "agreement": "The slab's 4 methods with dispersion agree on the sign, and span 0.15 eV, or 79% of r²SCAN+rVV10's value. RPBE, without dispersion, has the opposite sign to r²SCAN+rVV10.", "zero_point_term_to_add_eV": {"r²SCAN+rVV10": 0.02}}, {"quantity": "reaction energy", "definition": "The energy of the products apart less that of the reactants apart. It's negative where the step releases energy. The surface after was relaxed from this path's end, and may not be in its lowest form.", "eV": {"r²SCAN+rVV10": -0.42, "CCSD(T) on a cluster": -0.5, "HSE06-D3(BJ)": -0.52, "rev-vdW-DF2": -0.44, "RPBE": -0.19, "ωB97M-V": -0.49, "r²SCAN+rVV10 on a finer k-mesh": -0.42, "r²SCAN+rVV10 in VASP": -0.44}, "agreement": "The slab's 4 methods with dispersion agree on the sign, and span 0.10 eV, or 24% of r²SCAN+rVV10's value. RPBE, without dispersion, has the same sign as r²SCAN+rVV10.", "zero_point_term_to_add_eV": {"r²SCAN+rVV10": 0.0}}, {"quantity": "reaction energy before anything leaves", "definition": "The energy of the path's end less that of the reactants apart.", "eV": {"r²SCAN+rVV10": -0.56, "CCSD(T) on a cluster": -0.69, "HSE06-D3(BJ)": -0.76, "rev-vdW-DF2": -0.59, "RPBE": -0.1, "ωB97M-V": -0.68, "r²SCAN+rVV10 on a finer k-mesh": -0.56, "r²SCAN+rVV10 in VASP": -0.59}, "agreement": "The slab's 4 methods with dispersion agree on the sign, and span 0.20 eV, or 36% of r²SCAN+rVV10's value. RPBE, without dispersion, has the same sign as r²SCAN+rVV10.", "zero_point_term_to_add_eV": {"r²SCAN+rVV10": 0.02}}, {"quantity": "desorption energy of what leaves", "definition": "The energy of the products apart less that of the path's end. It includes the surface's relaxation afterwards, and no barrier to it was searched for.", "eV": {"r²SCAN+rVV10": 0.14, "CCSD(T) on a cluster": 0.19, "HSE06-D3(BJ)": 0.24, "rev-vdW-DF2": 0.15, "RPBE": -0.1, "ωB97M-V": 0.19, "r²SCAN+rVV10 on a finer k-mesh": 0.14, "r²SCAN+rVV10 in VASP": 0.15}, "agreement": "The slab's 4 methods with dispersion agree on the sign, and span 0.10 eV, or 71% of r²SCAN+rVV10's value. RPBE, without dispersion, has the opposite sign to r²SCAN+rVV10.", "zero_point_term_to_add_eV": {"r²SCAN+rVV10": -0.03}}], "rate_constants": {"about": "log₁₀ of rates in s⁻¹ over one saddle at one site, by harmonic transition-state theory. Each takes its method's energies, and r²SCAN+rVV10's quantum vibrations of the atoms that the zero-point terms cover, with those under 50 cm⁻¹ raised to that. The spread is that of the methods with dispersion. It isn't the whole error, since tunnelling, other paths, anharmonic motion and the other atoms' entropy are left out. None is given where a barrier is too low for the theory, or from a molecule that the method binds by under 3kT. They haven't been checked against measurements, and aren't rates of growth or etching.", "tables": [{"of": "From the gas over the saddle. It's for a free site and an ideal gas at 1 Torr, and holds while adsorbed molecules mostly desorb again. None is given where they would mostly fill the site.", "rates": [{"celsius": 300, "log10_per_second": {"r²SCAN+rVV10": -11.3, "CCSD(T) on a cluster": -11.1, "HSE06-D3(BJ)": -9.6, "rev-vdW-DF2": -10.1, "RPBE": -15.1, "ωB97M-V": -10.1}, "spread_in_decades": 1.7}, {"celsius": 400, "log10_per_second": {"r²SCAN+rVV10": -9.2, "CCSD(T) on a cluster": -9.0, "HSE06-D3(BJ)": -7.7, "rev-vdW-DF2": -8.2, "RPBE": -12.4, "ωB97M-V": -8.2}, "spread_in_decades": 1.5}, {"celsius": 500, "log10_per_second": {"r²SCAN+rVV10": -7.6, "CCSD(T) on a cluster": -7.5, "HSE06-D3(BJ)": -6.4, "rev-vdW-DF2": -6.7, "RPBE": -10.4, "ωB97M-V": -6.7}, "spread_in_decades": 1.2}]}, {"of": "From the adsorbed complex over the saddle. The molecule can desorb instead, so this doesn't rank gases by how readily they react.", "rates": [{"celsius": 300, "log10_per_second": {"r²SCAN+rVV10": -2.9, "CCSD(T) on a cluster": -3.5, "HSE06-D3(BJ)": -2.5, "rev-vdW-DF2": -1.9, "RPBE": null, "ωB97M-V": -2.4}, "spread_in_decades": 1.6}, {"celsius": 400, "log10_per_second": {"r²SCAN+rVV10": null, "CCSD(T) on a cluster": -1.2, "HSE06-D3(BJ)": -0.4, "rev-vdW-DF2": 0.2, "RPBE": null, "ωB97M-V": -0.3}}, {"celsius": 500, "log10_per_second": {"r²SCAN+rVV10": null, "CCSD(T) on a cluster": 0.5, "HSE06-D3(BJ)": 1.2, "rev-vdW-DF2": null, "RPBE": null, "ωB97M-V": 1.3}}]}, {"of": "Backwards from the path's end over the saddle. The molecule can desorb instead, so this doesn't rank gases by how readily they react.", "rates": [{"celsius": 300, "log10_per_second": {"r²SCAN+rVV10": null, "CCSD(T) on a cluster": -8.2, "HSE06-D3(BJ)": -7.2, "rev-vdW-DF2": null, "RPBE": null, "ωB97M-V": -7.0}}, {"celsius": 400, "log10_per_second": {"r²SCAN+rVV10": null, "CCSD(T) on a cluster": null, "HSE06-D3(BJ)": -4.5, "rev-vdW-DF2": null, "RPBE": null, "ωB97M-V": null}}, {"celsius": 500, "log10_per_second": {"r²SCAN+rVV10": null, "CCSD(T) on a cluster": null, "HSE06-D3(BJ)": -2.6, "rev-vdW-DF2": null, "RPBE": null, "ωB97M-V": null}}]}]}, "states": {"about": "All of these are r²SCAN+rVV10's, unless a key names another method. An atom's number is its place in the cell, and a bonded neighbour is any atom within about 1.3 times the sum of the covalent radii, which at a saddle can be a mere contact. Energies count from the surface before the step, with any arriving gas far away. An imaginary wavenumber is from DFT's curvature along a direction that the optimiser's model gave, so its size is a lower limit. Stiff vibrations are the harmonic ones above 1300 cm⁻¹, of the atoms around the reacting bonds alone. Bader's charges are left out where their basins were doubtful, and on a slab with covalent bonds between like atoms, where their signs can mislead. Löwdin's are on another scale, and are too positive by the electrons that their orbitals miss, as their mean shows. A slab's gap and edges are those of the whole thin slab at its k-points, surface states and underside included, so they aren't the material's own. Those points omit Γ, so they can overstate even the slab's gap, and serve only to compare states. Where a molecule has no bound empty level, its LUMO is a state of its box. The dipole is the whole cell's, and is positive where its positive end is on top.", "in_order": [{"state": "the surface before the step", "is": "a minimum", "lengths_Å": {"Ge5–H89": 1.54}, "stiff_vibrations_per_cm": [2036], "bonded_neighbours_Å": {"Ge5": "H89 1.54, Ge14 2.44, Ge18 2.44, Ge17 2.44", "H89": "Ge5 1.54"}, "loewdin_charges_e": {"Ge5": 0.1, "H89": -0.02, "mean of all atoms": 0.03}, "gap_eV": {"r²SCAN+rVV10": 1.32, "HSE06-D3(BJ)": 1.65}, "band_edges_from_the_vacuum_eV": {"r²SCAN+rVV10": {"highest_filled": -4.62, "lowest_empty": -3.3}, "HSE06-D3(BJ)": {"highest_filled": -4.78, "lowest_empty": -3.13}}, "dipole_e_Å": 0.01}, {"state": "the arriving gas", "is": "a molecule of Si₂H₆", "lengths_Å": {"H96–Si92": 3.17, "Si91–Si92": 2.34, "Si91–H96": 1.48}, "stiff_vibrations_per_cm": [2209, 2214, 2215, 2216, 2224, 2225], "bonded_neighbours_Å": {"Si91": "H96 1.48, H97 1.48, H98 1.48, Si92 2.34", "Si92": "H95 1.48, H94 1.48, H93 1.48, Si91 2.34", "H96": "Si91 1.48"}, "loewdin_charges_e": {"Si91": 0.4, "Si92": 0.4, "H96": -0.07, "mean of all atoms": 0.05}, "homo_lumo_gap_eV": {"r²SCAN+rVV10": 7.19, "HSE06-D3(BJ)": 7.45}}, {"state": "the adsorbed complex", "is": "a minimum off the path, the lowest that was found with the gas whole, which may lie at another site", "energy_eV": -0.19, "lengths_Å": {"H96–Si92": 3.18, "Si91–Si92": 2.34, "Si91–H96": 1.48, "Si91–H88": 3.2, "H96–H89": 2.44}, "stiff_vibrations_per_cm": [2050, 2203, 2210, 2211, 2216, 2220, 2233], "bonded_neighbours_Å": {"H88": "Ge9 1.54", "H89": "Ge5 1.54", "Si91": "H96 1.48, H97 1.49, H98 1.49, Si92 2.34", "Si92": "H94 1.49, H95 1.49, H93 1.49, Si91 2.34", "H96": "Si91 1.48"}, "loewdin_charges_e": {"H88": -0.04, "H89": -0.03, "Si91": 0.38, "Si92": 0.38, "H96": -0.09, "mean of all atoms": 0.03}, "gap_eV": {"r²SCAN+rVV10": 1.32, "HSE06-D3(BJ)": 1.65}, "dipole_e_Å": 0.02}, {"state": "the path's start", "is": "a minimum", "energy_eV": 1.4, "lengths_Å": {"Si91–Ge5": 4.42, "Si91–H89": 3.24, "H96–Si92": 2.02, "Si91–Si92": 2.46, "Si91–H96": 1.53, "Ge5–H89": 1.54}}, {"state": "the saddle", "is": "a saddle", "energy_eV": 1.54, "lengths_Å": {"Si91–Ge5": 3.49, "Si91–H89": 2.24, "H96–Si92": 1.62, "Si91–Si92": 2.75, "Si91–H96": 1.67, "Ge5–H89": 1.56}, "angles_deg": {"Si92–Si91–Ge5": 128, "H96–Si91–Ge5": 156, "H89–Ge5–Si91": 28, "Si92–Si91–H89": 135, "H96–Si91–H89": 168, "Ge5–H89–Si91": 132, "Si91–Si92–H96": 34, "Si91–H96–Si92": 113}, "imaginary_wavenumber_per_cm": 96, "stiff_vibrations_per_cm": [1362, 1594, 1898, 2038, 2059, 2210, 2247, 2270], "bonded_neighbours_Å": {"Ge5": "H89 1.56, Ge17 2.43, Ge14 2.44, Ge18 2.44", "H89": "Ge5 1.56", "Si91": "H98 1.52, H97 1.52, H96 1.67, Si92 2.75", "Si92": "H93 1.47, H94 1.48, H95 1.49, H96 1.62, Si91 2.75", "H96": "Si92 1.62, Si91 1.67"}, "loewdin_charges_e": {"Ge5": 0.13, "H89": -0.05, "Si91": 0.09, "Si92": 0.66, "H96": -0.06, "mean of all atoms": 0.03}, "gap_eV": {"r²SCAN+rVV10": 1.32, "HSE06-D3(BJ)": 1.65}, "dipole_e_Å": 0.03}, {"state": "the path's end", "is": "a minimum", "energy_eV": -0.56, "lengths_Å": {"Si91–Ge5": 2.38, "Si91–H89": 1.49, "H96–Si92": 1.48, "Si91–Si92": 5.79, "Si91–H96": 4.57, "Ge5–H89": 3.21}, "stiff_vibrations_per_cm": [2203, 2214, 2216, 2231, 2239, 2239, 2240], "bonded_neighbours_Å": {"Ge5": "Si91 2.38, Ge14 2.44, Ge18 2.44, Ge17 2.44", "H89": "Si91 1.49", "Si91": "H98 1.49, H97 1.49, H89 1.49, Ge5 2.38", "Si92": "H94 1.48, H96 1.48, H95 1.48, H93 1.48", "H96": "Si92 1.48"}, "loewdin_charges_e": {"Ge5": -0.02, "H89": -0.06, "Si91": 0.42, "Si92": 0.54, "H96": -0.08, "mean of all atoms": 0.03}, "gap_eV": {"r²SCAN+rVV10": 1.32, "HSE06-D3(BJ)": 1.65}, "dipole_e_Å": 0.02}, {"state": "the surface after the step", "is": "a minimum", "lengths_Å": {"Si91–Ge5": 2.38, "Si91–H89": 1.49, "Ge5–H89": 3.21}, "stiff_vibrations_per_cm": [2205, 2216, 2216], "bonded_neighbours_Å": {"Ge5": "Si91 2.38, Ge18 2.44, Ge14 2.44, Ge17 2.45", "H89": "Si91 1.49", "Si91": "H98 1.49, H97 1.49, H89 1.49, Ge5 2.38"}, "loewdin_charges_e": {"Ge5": -0.02, "H89": -0.06, "Si91": 0.42, "mean of all atoms": 0.03}, "gap_eV": {"r²SCAN+rVV10": 1.32, "HSE06-D3(BJ)": 1.65}, "band_edges_from_the_vacuum_eV": {"r²SCAN+rVV10": {"highest_filled": -4.6, "lowest_empty": -3.29}, "HSE06-D3(BJ)": {"highest_filled": -4.77, "lowest_empty": -3.12}}, "dipole_e_Å": 0.02}, {"state": "the leaving gas", "is": "a molecule of SiH₄", "lengths_Å": {"H96–Si92": 1.48}, "stiff_vibrations_per_cm": [2235, 2242, 2243, 2243], "bonded_neighbours_Å": {"Si92": "H93 1.48, H95 1.48, H96 1.48, H94 1.48", "H96": "Si92 1.48"}, "loewdin_charges_e": {"Si92": 0.56, "H96": -0.08, "mean of all atoms": 0.05}, "homo_lumo_gap_eV": {"r²SCAN+rVV10": 8.81, "HSE06-D3(BJ)": 9.0}}]}, "structures": {"about": "Positions in Å of the reacting groups and the atoms that hold them, with the vacuum along +z. The slab is periodic in its plane, so two bonded atoms may be printed a cell apart. The minima and saddles are r²SCAN+rVV10's.", "the path's start": "Ge5 1.99 5.77 18.09; Ge14 2.01 3.46 17.31; Ge17 0.00 6.93 17.30; Ge18 4.01 6.92 17.34; H89 1.94 5.76 19.63; Si91 4.26 5.89 21.89; Si92 5.20 3.65 22.25; H93 4.13 2.61 22.25; H94 6.17 3.30 21.17; H95 5.92 3.57 23.55; H96 5.75 5.59 22.11; H97 4.13 4.72 20.91; H98 3.86 5.00 23.08", "the saddle": "Ge5 1.98 5.77 18.07; Ge14 2.01 3.45 17.33; Ge17 -0.01 6.93 17.29; Ge18 4.02 6.92 17.36; H89 1.91 5.84 19.62; Si91 3.49 5.70 21.22; Si92 4.98 3.67 22.31; H93 3.98 2.60 22.15; H94 6.11 3.54 21.37; H95 5.48 3.64 23.71; H96 4.62 5.25 22.35; H97 3.99 4.56 20.33; H98 2.43 4.86 21.91", "the path's end": "Ge5 2.01 5.76 18.12; Ge14 2.00 3.46 17.30; Ge17 0.02 6.92 17.31; Ge18 4.01 6.92 17.31; H89 1.98 7.11 21.04; Si91 2.03 5.73 20.50; Si92 4.82 0.88 22.00; H93 3.92 0.05 21.18; H94 6.03 1.23 21.22; H95 5.22 0.13 23.22; H96 4.11 2.12 22.40; H97 3.28 5.07 20.98; H98 0.87 4.96 21.01"}, "notes_on_the_results": {"doubts": ["The path's start lies 1.60 eV above the adsorbed complex. No path up to it was converged, so a higher saddle may lie there. Or a much easier way may start from that complex."]}, "run_times": ["relaxations with the learned potential PET-MAD and D3(BJ) (90 atoms): 14 s on 8 vCPUs (Intel Xeon).", "search for the step's paths with the learned potential PET-MAD and D3(BJ) (98 atoms): 3,000 s on 16 vCPUs (AMD EPYC).", "r²SCAN+rVV10 relaxation in our DFT code, with the learned potential PET-MAD choosing the steps, 4 runs (90 to 98 atoms): 57 to 190 s each on 16 vCPUs (AMD EPYC, AMD EPYC 9755).", "r²SCAN+rVV10 single point in our DFT code, with a search for lower electronic states, 7 runs (90 to 98 atoms): 137 to 392 s each on 16 vCPUs (AMD EPYC, AMD EPYC 9755).", "r²SCAN+rVV10 relaxation of a molecule in our DFT code, with the learned potential PET-MAD choosing the steps, 2 runs (5 to 8 atoms): 16 to 22 s each on 8 vCPUs (AMD EPYC, Intel Xeon).", "r²SCAN+rVV10 single point of a molecule in our DFT code, with a search for lower electronic states, 4 runs (5 to 8 atoms): 19 to 106 s each on 8 vCPUs (AMD EPYC, Intel Xeon).", "r²SCAN+rVV10 search for saddles and their ends in our DFT code, with the learned potential PET-MAD choosing the steps (98 atoms): 4,448 s on 16 vCPUs (AMD EPYC 9755).", "rev-vdW-DF2 single point of a molecule in our DFT code, with a search for lower electronic states, 2 runs (5 to 8 atoms): 11 to 36 s each on 8 vCPUs (AMD EPYC, Intel Xeon).", "RPBE single point of a molecule in our DFT code, with a search for lower electronic states, 2 runs (5 to 8 atoms): 6 to 19 s each on 8 vCPUs (AMD EPYC, Intel Xeon).", "HSE06-D3(BJ) single point of a molecule in our DFT code, with a search for lower electronic states, 2 runs (5 to 8 atoms): 13 to 43 s each on 8 vCPUs (AMD EPYC, Intel Xeon).", "ωB97M-V single point of a molecule in our DFT code, with a search for lower electronic states, 2 runs (5 to 8 atoms): 54 to 115 s each on 8 vCPUs (AMD EPYC, Intel Xeon).", "rev-vdW-DF2 single point in our DFT code, with a search for lower electronic states (90 atoms): 99 s on 16 vCPUs (AMD EPYC).", "RPBE single point in our DFT code, with a search for lower electronic states (90 atoms): 69 s on 16 vCPUs (AMD EPYC).", "HSE06-D3(BJ) single point in our DFT code, with a search for lower electronic states (90 atoms): 29 s on one H200.", "ωB97M-V single point in our DFT code, with a search for lower electronic states (90 atoms): 3,566 s on 16 vCPUs (AMD EPYC).", "r²SCAN+rVV10 single point in our DFT code, with a search for lower electronic states (90 atoms): 285 s on 32 vCPUs (Intel Xeon).", "rev-vdW-DF2 single points on 4 structures in our DFT code, with a search for lower electronic states (98 atoms): 563 s on 16 vCPUs (Intel Xeon).", "RPBE single points on 4 structures in our DFT code, with a search for lower electronic states (98 atoms): 371 s on 16 vCPUs (Intel Xeon).", "HSE06-D3(BJ) single points on 4 structures in our DFT code, with a search for lower electronic states (98 atoms): 4,976 s on 16 vCPUs (Intel Xeon).", "a run of our DFT code that needed more memory (98 atoms): 5,548 s on 16 vCPUs (AMD EPYC).", "ωB97M-V single points on 4 structures in our DFT code, with a search for lower electronic states (98 atoms): 12,390 s on 32 vCPUs (Intel Xeon).", "r²SCAN+rVV10 single points on 4 structures in our DFT code, with a search for lower electronic states (98 atoms): 1,513 s on 32 vCPUs (Intel Xeon).", "r²SCAN+rVV10 force constants by finite differences in our DFT code, 5 runs (90 to 98 atoms): 369 to 2,453 s each on 16 vCPUs (AMD EPYC, Intel Xeon).", "r²SCAN+rVV10 force constants by finite differences in our DFT code, 2 runs (5 to 8 atoms): 80 to 180 s each on 8 vCPUs (AMD EPYC, Intel Xeon).", "single points of a molecule or a capped cluster in HSE06-D3(BJ), ωB97M-V, r²SCAN+rVV10, in a triple-zeta basis, in our DFT code, 7 runs (5 to 22 atoms): 5 to 53 s each on 8 vCPUs (AMD EPYC, Intel Xeon).", "CCSD(T) of a molecule or a capped cluster in a triple-zeta basis, with MP2 in a quadruple-zeta one, in our DFT code, 5 runs (14 to 22 atoms): 30 to 330 s each on 16 vCPUs (AMD EPYC, Intel Xeon).", "CCSD(T) of a molecule or a capped cluster in a triple-zeta basis, with MP2 in a quadruple-zeta one, in our DFT code, 2 runs (5 to 8 atoms): 6 to 10 s each on 8 vCPUs (AMD EPYC, Intel Xeon)."]}